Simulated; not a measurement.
{"formula": "In3AsP2", "space_group": "Cc", "property": "self-trapping of a carrier as a small polaron", "of": {"carrier": "hole"}, "method": {"name": "r²SCAN+rVV10 supercell at one k-point, searched from several distortions in PBEsol, with the carrier's self-interaction avoided by taking its energy from an orbital of the distorted, neutral cell and its forces from a run with a twentieth of it", "program": "VASP 6.6.1, with our DFT code for the permittivities", "known_error": "In 34 cases in oxides and halides, of which only three were free holes, it agreed with measurement on whether a carrier traps itself."}, "notes": ["Only a few of the crystal's bonds and sites were distorted, so a trap elsewhere isn't ruled out."], "caution": "The crystal's structure or ground state is in some doubt; see the notes after the results.", "structure": {"cell": {"a": 7.286, "b": 12.624, "c": 7.284, "beta": 109.45}, "sites": [["In", "4a", 0, 0.083, 0], ["In", "4a", 0.0097, 0.2459, 0.5008], ["In", "4a", 0.0118, 0.4124, 0.0086], ["As", "4a", 0.3821, 0.0842, 0.1275], ["P", "4a", 0.3819, 0.2517, 0.6285], ["P", "4a", 0.3825, 0.417, 0.1282]], "relaxed_in": "r²SCAN+rVV10", "starting_structure": "a calculated one from the Alexandria database"}, "values": {"trapping_energy_eV": 0.0}, "ground_state": {"method": "r²SCAN+rVV10", "program": "our DFT code", "energy_above_hull_meV_per_atom": 2, "magnetic_order": "none"}, "notes_on_the_results": {"notes": ["The supercell has 48 atoms, and its images lie 11.1 Å apart. In that cell, at one mean-value k-point, away from Γ, VASP relaxed three starting distortions with PBEsol, in which none bound the hole, and then the likeliest of them with r²SCAN+rVV10. In r²SCAN+rVV10, at that k-point, the undistorted cell's highest filled orbital is 44% on P, 30% on As and 26% on In, counting only what lies within spheres about the atoms.", "No self-trapped hole was found. From the likeliest starting structure it spread too far to count as localised in both functionals, even when the forces that it exerts on the atoms were artificially increased. So the trapping energy is given as 0. A large polaron, wider than the cell, isn't ruled out.", "A starting distortion around a single atom was calculated for As and P, and for no other element. A lower state may have been missed, since the starting structures covered none of the three sites of In.", "The remaining notes are on the crystal's structure and ground state.", "At its size, the gap in r²SCAN+rVV10 is typically 20 to 40% too narrow, by our tests, and can be under half the real one."]}, "run_times": {"this_property": ["Our DFT code, r²SCAN single point, 2 runs (12 atoms): 7 s (36 k-points) and 27 s (5×5×5 k-mesh) on 4 vCPUs.", "Our DFT code, r²SCAN single point with band energies (12 atoms, 80 k-points, bands at 129 k-points): 39 s on 4 vCPUs (AMD EPYC 9R45).", "Our DFT code, r²SCAN single point with band energies (12 atoms, 80 k-points, bands at 5 k-points): 8 s on 16 vCPUs (Intel Xeon).", "Our DFT code, r²SCAN DFPT Γ-point phonons, permittivity and Born charges with their ground state (12 atoms, 5×5×5 k-mesh, further k-points of its own for the field's response): 2.0 min on 16 vCPUs (AMD EPYC)."]}}